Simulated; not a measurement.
{"formula": "MgZr2Ir5B2", "space_group": "P4/mbm", "property": "Mössbauer parameters", "of": {"nucleus": "193Ir"}, "method": {"name": "r²SCAN", "program": "dft", "known_error": "These runs use's own PAW data, which differ from the ground state's."}, "notes": ["Spin–orbit coupling is left out, which can move the gradients at and beside Ir. In our tests it moved some heavy elements' by next to nothing, and Bi's in Bi₂Se₃ by over half.", "The line was fitted to shifts from −2.26 to +0.26 mm/s, so one outside that range may be further off."], "structure": {"cell": {"a": 9.427, "c": 3.128}, "sites": [["Mg", "2a", 0, 0, 0], ["Zr", "4g", 0.1772, 0.6772, 0], ["Ir", "2c", 0, 0.5, 0.5], ["Ir", "8j", 0.0701, 0.2208, 0.5], ["B", "4g", 0.3774, 0.8774, 0]], "relaxed_in": "r²SCAN", "starting_structure": "a calculated one from the Alexandria database"}, "values": {"sites": {"Ir1": {"isomer_shift_mm_per_s": 0.31, "quadrupole_splitting_mm_per_s": 2.49, "Vzz_1e21_V_per_m2": 15.6, "asymmetry": 0.45, "Vzz_axis": "along c"}, "Ir2": {"isomer_shift_mm_per_s": -0.06, "quadrupole_splitting_mm_per_s": 1.7, "Vzz_1e21_V_per_m2": 10.7, "asymmetry": 0.44, "Vzz_axis": "along c"}}, "mean_isomer_shift_mm_per_s": 0.01}, "ground_state": {"method": "r²SCAN", "program": "dft", "energy_above_hull_meV_per_atom": 34, "magnetic_order": "none"}, "notes_on_the_results": {"notes": ["The parameters are for atoms at rest. Velocities are for the γ ray of 73 keV. The splitting has the sign of eQVzz, for the ground level's tabulated quadrupole moment Q of +751 mb (Stone, IAEA, INDC(NDS)-0833, 2021). A site's number counts its element's sites in the structure's order.", "By Löwdin's projections in the DFT code, Ir1's d orbitals hold 7.87 electrons, and dxy + dx²−y² − (dxz + dyz)/2 − dz² is −0.04, with z along the axis of Vzz; Ir2's d orbitals hold 8.03 electrons, and dxy + dx²−y² − (dxz + dyz)/2 − dz² is +0.01, with z along the axis of Vzz. These counts move charge from anions to cations, so they compare only between sites with like neighbours, and to about 0.03 electron. A positive imbalance makes Vzz more positive, but uneven p orbitals, which aren't counted, often outweigh it.", "The isomer shift is against Ir metal, from the density at the nucleus by a straight line that is fitted to the measured shifts of 7 sites. So few sites make the known error itself unsure, and five of them are complex ions, which we calculated in salts of our own choice."]}, "run_times": {"this_property": ["r²SCAN single point with electric field gradients (20 atoms, 650 k-points): 3.2 min on 4 vCPUs (Intel Xeon).", "r²SCAN single point with electric field gradients on a coarser k-mesh as a check (20 atoms, 324 k-points): 2.4 min on 4 vCPUs (Intel Xeon).", "r²SCAN single point (20 atoms, 324 k-points): 32 s on 16 vCPUs (Intel Xeon).", "Together these used 31 vCPU-minutes."]}}